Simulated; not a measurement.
{"formula": "La4N2Se3", "space_group": "C2/c", "property": "point defect", "of": {"defect": "La vacancy", "site": ["La", "8f", 0.1647, 0.422, 0.5741]}, "method": {"name": "HSE06 supercell at one k-point, with the atoms held where r²SCAN+rVV10 left them after a search in PBEsol, and corrected for its size", "program": "VASP 6.6.1, with our DFT code for the band gap and the permittivities, and pydefect 0.10.1 for the correction"}, "notes": ["Charges from +3 to −3 were calculated, in a supercell of 54 atoms whose images lie 10.3 Å apart. There, at one mean-value k-point, away from Γ, VASP relaxed 59 defect structures with PBEsol, and then, with r²SCAN+rVV10, the best at each charge that the defect held. A relaxation stops, often at its first step in the second functional, once it is predicted to gain under 4 meV more in the first or 8 meV in the second, and that gain is counted. One that runs out of steps may have up to 50 meV left. The size correction (after Kumagai and Oba) uses a static permittivity of 15 to 23 by axis. Of two sites it is on the one that is lowest at a charge of −3, by 0.60 eV in PBEsol. Its other charges were started only there, and on another site its levels may differ.", "Only the nearest neighbours are listed, so longer bonds may be left out.", "The remaining notes are on the crystal's structure and ground state.", "The gap in r²SCAN+rVV10 is typically 20 to 30% too narrow, by our tests."], "caution": "Some of these results are doubtful; see the notes after them.", "values": {"host_band_gap_eV": 2.39, "stable_charges": null, "transition_levels": [{"charges": "+3/+2", "above_valence_band_eV": 1.17, "below_conduction_band_eV": 1.22}, {"charges": "+2/-3", "above_valence_band_eV": null, "below_conduction_band_eV": null}]}, "structure": {"cell": {"a": 13.347, "b": 10.342, "c": 6.57, "beta": 89.96}, "sites": [["La", "8f", 0.1255, 0.1816, 0.0295], ["La", "8f", 0.1647, 0.422, 0.5741], ["N", "8f", 0.2058, 0.3745, 0.9164], ["Se", "4e", 0, 0.4031, 0.25], ["Se", "8f", 0.1162, 0.1308, 0.5356]], "relaxed_in": "r²SCAN+rVV10", "starting_structure": "a calculated one from the Materials Project"}, "ground_state": {"method": "r²SCAN+rVV10", "program": "our DFT code", "energy_above_hull_meV_per_atom": 0, "magnetic_order": "none"}, "notes_on_the_results": {"notes": ["VASP then ran HSE06 on seven of the defect's structures and on the perfect cell, with the atoms held. Those are the states that were stable in r²SCAN or might become so, and the hybrid hasn't tested any other charge. The valence-band top is the perfect cell's highest level, moved by r²SCAN's step from its k-point to the true top, and the gap of 2.4 eV is HSE06's by our DFT code.", "The study in r²SCAN has these doubts. The closed shell at a charge of +1 came out unstable beside a stable open one, from whose structure it wasn't started. So a lower form or spin of it may have been missed, and its energy and levels aren't settled. That charge may be the lowest in mid-gap, so the energy there isn't settled. The hybrid ran only on its structures, so a level beside a charge of +1 isn't settled here either.", "As the Fermi level rises through the gap, the defect's charge seems to go from +3 to +2, then −3. (+3/+2) lies 1.17 eV above the valence-band top and 1.22 eV below the conduction-band bottom. (+2/−3) isn't settled, and came out 1.52 eV above the valence-band top and 0.87 eV below the conduction-band bottom. It takes more than one electron at once (negative U), and there the charge +1 lies 0.68 eV higher, 0 lies 1.19 eV higher, −1 lies 0.69 eV higher and −2 lies 0.70 eV higher.", "Counting from the valence-band top, the study from r²SCAN+rVV10's energies, in the same gap, has (+3/+2) at 0.94 eV; (+2/−3) at 1.42 eV. Not all of that study's levels are settled.", "At a charge of −3, its 2 nearest N (at first 2.37 to 2.41 Å away) move about 0.4 Å outwards. At a charge of +2, with one unpaired electron and 76% of the atoms' spin on two N, one N atom nearby moves 2.8 Å, into the empty site, and then has 1 N at 1.18 Å. At a charge of +3, one N atom nearby moves 1.7 Å towards the site, and then has 1 N at 1.11 Å, while one other N atom moves 1.6 Å towards the site.", "At a charge of +2, HSE06 leaves a force of 1.2 eV/Å, net of any in the perfect cell, on an atom, so that state might gain up to some tenths of an eV by relaxing.", "At a charge of −1 or above, the vacancy's holes can bond the anions around it in many ways. So further starting structures brought those anions together, or moved one towards the empty site. The most promising new structures, if any, were also relaxed in r²SCAN+rVV10, and count where it finds them clearly lower. A still lower one isn't ruled out. Much of the conduction-band bottom lies on La, whose 4f levels r²SCAN+rVV10 misplaces, so the defect's levels are less sure than usual.", "Another form of this crystal is 2 meV per atom lower, so this one may be unstable to a distortion that this supercell can't hold."], "on_the_method": {"known_error": "This sort of defect wasn't checked systematically, but donors' levels deeper than 0.1 eV were 0.3 eV from measured ones on average, and anion vacancies' 0.5 eV."}}, "run_times": {"this_property": ["Our DFT code, r²SCAN single point (18 atoms, 24 k-points): 17 s on 4 vCPUs (AMD EPYC).", "Our DFT code, r²SCAN single point (18 atoms, 90 k-points): 15 s on 16 vCPUs (AMD EPYC).", "Our DFT code, r²SCAN single point with band energies, 3 runs (18 atoms, 24 k-points): from 12 s (bands at 63 k-points) to 19 s (bands at 66 k-points) on 16 vCPUs, summing to 46 s.", "Our DFT code, r²SCAN single point with band energies (18 atoms, 24 k-points, bands at 15 k-points): 21 s on 4 vCPUs (AMD EPYC).", "Our DFT code, HSE06 single point with band energies (18 atoms, 36 k-points, bands at 5 k-points): 4.5 min on 32 vCPUs (AMD EPYC).", "Our DFT code, r²SCAN single point with band energies (18 atoms, 50 k-points, bands at 4 k-points): 31 s on 4 vCPUs (AMD EPYC).", "Our DFT code, r²SCAN DFPT Γ-point phonons, permittivity and Born charges with their ground state (18 atoms, 32 k-points, further k-points of its own for the field's response): 83 s on 16 vCPUs (AMD EPYC).", "pydefect, finite-size charge corrections, 68 runs: 2 to 3 s each on 4 vCPUs (AMD EPYC), summing to 2.6 min.", "Its runs, timed or not, include those on the perfect crystal, and the semilocal search for the defect's structures."]}}